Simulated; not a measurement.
{"formula": "Na6Zn(SO4)4·2H2O", "space_group": "P-1", "property": "relaxed structure and formation energy", "method": {"name": "r²SCAN", "program": "dft", "known_error": "On oxides and halides in our tests, it missed measured formation enthalpies by 0.07 eV per atom and volumes by 1% on average. Its competing phases and elements may have used any of our builds. Put on one zero, their energies agreed within 0.13 meV per atom in nine of ten, but about one magnetic run in fifty ended in another state."}, "notes": ["A learned potential took the relaxation's first steps, and DFT finished it. No distortion of lower symmetry was looked for, except any that an order of spins or orbitals brings, so the crystal may be unstable against one.", "The hull is built from a list of measured and predicted phases of these elements, in the same method. Most of those were relaxed by a learned potential and then loosely by DFT, which in a few left the potential's cell as it was.", "A label such as Na1 counts that element's sites, in the structure's order.", "The formation energy is relative to bcc Na, hcp Zn, H₂ molecules, orthorhombic S₈ and O₂ molecules.", "Our list of phases has no other structure of this formula, so none was compared.", "The gap in r²SCAN is typically 20 to 30% too narrow, by our tests."], "structure": {"cell": {"a": 6.033, "b": 6.759, "c": 10.076, "alpha": 109.38, "beta": 92.99, "gamma": 104.84}, "sites": [["Na", "2i", 0.0468, 0.4569, 0.6697], ["Na", "2i", 0.389, 0.1997, 0.4617], ["Na", "2i", 0.4424, 0.8128, 0.1044], ["Zn", "1a", 0, 0, 0], ["H", "2i", 0.0118, 0.2485, 0.8672], ["H", "2i", 0.0806, 0.3894, 0.0339], ["S", "2i", 0.123, 0.9415, 0.6746], ["S", "2i", 0.4445, 0.4058, 0.1996], ["O", "2i", 0.0152, 0.2773, 0.4236], ["O", "2i", 0.0141, 0.9017, 0.316], ["O", "2i", 0.0361, 0.734, 0.0388], ["O", "2i", 0.1744, 0.9307, 0.8189], ["O", "2i", 0.2655, 0.5211, 0.1967], ["O", "2i", 0.335, 0.1642, 0.1228], ["O", "2i", 0.348, 0.0146, 0.6279], ["O", "2i", 0.365, 0.5172, 0.8735], ["O", "2i", 0.4635, 0.5531, 0.6522]], "relaxed_in": "r²SCAN", "before_relaxation": {"source": "a calculated one from the Materials Project", "space_group": "P-1", "cell": {"a": 6.133, "b": 6.914, "c": 10.251, "alpha": 109.63, "beta": 92.58, "gamma": 105.21}, "sites": [["Na", "2i", 0.0418, 0.4524, 0.6681], ["Na", "2i", 0.3913, 0.2018, 0.4634], ["Na", "2i", 0.4401, 0.8147, 0.1068], ["Zn", "1a", 0, 0, 0], ["H", "2i", 0.0089, 0.2334, 0.8655], ["H", "2i", 0.0875, 0.3872, 0.0311], ["S", "2i", 0.1245, 0.9413, 0.6747], ["S", "2i", 0.4458, 0.4045, 0.1992], ["O", "2i", 0.0124, 0.2764, 0.4213], ["O", "2i", 0.0127, 0.9053, 0.3159], ["O", "2i", 0.0337, 0.7355, 0.0383], ["O", "2i", 0.1767, 0.9353, 0.8183], ["O", "2i", 0.2703, 0.5202, 0.1971], ["O", "2i", 0.3342, 0.1658, 0.124], ["O", "2i", 0.3467, 0.0129, 0.6266], ["O", "2i", 0.3649, 0.5214, 0.8736], ["O", "2i", 0.4637, 0.5552, 0.654]]}}, "values": {"formation_energy_eV_per_atom": -1.741, "energy_above_hull_meV_per_atom": 0, "cohesive_energy_eV_per_atom": 4.17, "band_gap_eV": 5.83, "gap_is_direct": true, "least_direct_gap_eV": 5.83, "density_g_per_cm3": 2.79, "volume_Å3_per_atom": 11.23, "magnetic_order": "none", "dimensions_of_bonding": 3, "is_polar": false, "nearest_neighbours_Å": {"H–O": 0.98, "S–O": 1.47, "Zn–O": 2.02, "Na–O": 2.34}, "neighbours": {"Na1": "7 O (6 at 2.34 to 2.59 and 1 at 2.92 Å)", "Na2": "6 O at 2.35 to 2.59 Å", "Na3": "8 O at 2.38 to 2.83 Å", "Zn": "6 O (2 at 2.02 and 4 at 2.13 Å) [ZnO₆ octahedron, angles 86 to 94°]", "H1": "1 O at 0.98 Å, facing 1 O at 1.76 Å (O–H···O 151°)", "H2": "1 O at 0.98 Å, facing 1 O at 1.75 Å (O–H···O 155°)", "S1 and S2": "4 O at 1.47 to 1.50 Å", "O1, O7 and O9": "1 S at 1.47 to 1.48 Å and 3 Na at 2.34 to 2.65 Å", "O2 and O5": "1 S at 1.49 Å and 2 Na at 2.38 to 2.59 Å", "O3": "2 H at 0.98 Å (109° apart), 1 Zn at 2.02 Å and 1 Na at 2.38 Å", "O4": "1 S at 1.50 Å, 1 Zn at 2.13 Å (S–O–Zn 131°) and 2 Na at 2.41 and 2.92 Å", "O6": "1 S at 1.50 Å, 1 Zn at 2.13 Å (S–O–Zn 129°) and 2 Na at 2.57 and 2.74 Å", "O8": "1 S at 1.47 Å and 3 Na (1 at 2.44, 1 at 2.59 and 1 at 2.83 Å)"}, "shortest_distances_of_other_pairs_Å": {"Na–S": 3.05, "Na–Na": 3.4, "Na–Zn": 3.49}, "lowest_mixture_of_other_formulas": [{"formula": "Na2SO4", "space_group": "Fddd", "share_of_atoms": 0.566, "formation_energy_eV_per_atom": -1.969, "structure_is_from": "the Materials Project"}, {"formula": "Na2Zn(SO4)2·4H2O", "space_group": "P2_1/c", "share_of_atoms": 0.253, "formation_energy_eV_per_atom": -1.449, "structure_is_from": "the Materials Project"}, {"formula": "ZnSO4·H2O", "space_group": "C2/c", "share_of_atoms": 0.182, "formation_energy_eV_per_atom": -1.427, "structure_is_from": "the Materials Project"}], "energy_above_that_mixture_meV_per_atom": -2}, "notes_on_the_results": {"notes": ["Through its 7 O, Na1 shares edges with 2 Na and 2 S, and corners with 7 Na, 1 Zn and 3 S. Through its 6 O, Na2 shares edges with 3 Na and 1 S, and corners with 5 Na (Na–O–Na 96 to 126°) and 4 S. Through its 8 O, Na3 shares edges with 2 Na, 2 Zn and 3 S, and corners with 6 Na and 1 S. Through its 6 O, Zn shares edges with 4 Na, and corners with 2 Na and 4 S. Through its 4 O, each S shares edges with 3 Na, and corners with 4 Na and 1 Zn.", "The relaxed crystal is itself among the listed phases, one from the Materials Project, and the Materials Project or the COD lists a sample in its space group.", "No moments survive from a start with parallel spins.", "The band gap is direct, at Γ. The valence bands are as high at a point near k = (−0.01, 0.11, 0.06), to within 0.01 eV. Here k is in the reciprocal axes of the conventional cell."]}, "run_times": {"relaxation_and_ground_state": ["The learned potential PET-MAD, first guess at the structure, which DFT may not use (33 atoms): 20 s on 4 vCPUs (AMD EPYC).", "r²SCAN single point, 2 runs (33 atoms): 9 s (24 k-points, spin-polarised) and 20 s (120 k-points) on 16 vCPUs (AMD EPYC).", "r²SCAN relaxation (33 atoms, 24 k-points, 6 steps): 15 s on 16 vCPUs (AMD EPYC).", "r²SCAN single point with band energies, 2 runs (33 atoms, 24 k-points): 13 s (bands at 30 k-points) and 19 s (bands at 103 k-points) on 16 vCPUs (AMD EPYC).", "Together these used 22 vCPU-minutes."]}}